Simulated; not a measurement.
{"formula": "C10H8O2", "space_group": "P-1", "property": "Bader charges", "method": {"name": "r²SCAN+rVV10, with Bader's analysis of the density", "program": "our DFT code", "known_error": "In our tests on over 100 crystals, our DFT code's and VASP's mean charges of an element differed by 0.01 e in the median, and by about 0.3 e at most, in perchlorates, where our DFT code's match a calculation with all the electrons."}, "notes": ["Sites are numbered by element in the order of the structure's list, and are given only where an element's atoms differ by 0.05 e or more.", "A Bader charge is not an oxidation state: in a salt it's usually smaller, and in an alloy it also counts how the atoms share the space.", "Our own script averages the atoms' charges, and gives any maximum of the density on a bond between two like atoms of a non-metal or metalloid to those atoms.", "The remaining notes are on the crystal's structure and ground state.", "In a crystal of molecules, the gap in r²SCAN+rVV10 was typically 35 to 45% narrower than by G₀W₀ in our tests."], "structure": {"cell": {"a": 6.291, "b": 6.433, "c": 8.75, "alpha": 81.59, "beta": 78, "gamma": 84.79}, "sites": [["C", "2i", 0.0081, 0.4363, 0.1625], ["C", "2i", 0.1493, 0.3138, 0.0364], ["C", "2i", 0.1584, 0.6137, 0.1411], ["C", "2i", 0.2088, 0.4865, 0.897], ["C", "2i", 0.2081, 0.155, 0.5416], ["C", "2i", 0.2713, 0.6421, 0.992], ["C", "2i", 0.2606, 0.0642, 0.6785], ["C", "2i", 0.4114, 0.1844, 0.4151], ["C", "2i", 0.435, 0.7943, 0.4742], ["C", "2i", 0.4947, 0.9749, 0.341], ["H", "2i", 0.0266, 0.6531, 0.7205], ["H", "2i", 0.0454, 0.2063, 0.5236], ["H", "2i", 0.1743, 0.6991, 0.2354], ["H", "2i", 0.1477, 0.029, 0.7892], ["H", "2i", 0.3349, 0.4362, 0.8017], ["H", "2i", 0.3906, 0.7583, 0.9467], ["H", "2i", 0.4041, 0.3192, 0.3247], ["H", "2i", 0.4266, 0.9675, 0.2373], ["O", "2i", 0.2184, 0.1326, 0.0503], ["O", "2i", 0.3105, 0.6596, 0.4826]], "relaxed_in": "r²SCAN+rVV10", "starting_structure": "a measured one from the Crystallography Open Database"}, "values": {"mean_charges_e": {"C": 0.17, "H": 0.09, "O": -1.22}, "charges_of_unlike_sites_e": {"C1": -0.01, "C2": 1.07, "C3": -0.09, "C4": -0.01, "C5": -0.09, "C6": -0.09, "C7": -0.09, "C8": 0.0, "C9": 1.08, "C10": -0.02}, "mean_basin_volumes_Å3": {"C": 8.7, "H": 5.9, "O": 17.9}}, "ground_state": {"method": "r²SCAN+rVV10", "program": "our DFT code", "energy_above_hull_meV_per_atom": 319, "magnetic_order": "none"}, "notes_on_the_results": {"notes": ["The remaining notes are on the crystal's structure and ground state.", "Its volume ends 8% smaller than in the measured structure from which it began. The calculation leaves out thermal and zero-point expansion."]}, "run_times": {"this_property": ["Our DFT code, r²SCAN+rVV10 single point with Bader charges (40 atoms, 120 k-points): 20 s on 16 vCPUs (AMD EPYC)."]}}